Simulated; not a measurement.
{"formula": "MgV2(PO4)2(OH)2", "space_group": "P-1", "property": "effective masses", "method": {"name": "r²SCAN+U without spin–orbit coupling or phonons, as the bare bands' conductivity masses, averaged over each edge's carriers at 300 K", "program": "The DFT code and BoltzTraP2 26.3.1"}, "notes": ["A carrier's mass is the harmonic mean over directions.", "The distance to the next band is the least at one k-point, among the states within 0.1 eV of the edge.", "The moments are held in their order, which a real crystal may have lost at 300 K. Another order, even of nearly the same energy, can halve or double a heavy mass.", "Values are capped at 50 mₑ. A heavier mass is only rough, and the interpolation's noise can make it far too light.", "These masses can depend strongly on the U, and with the same U two codes differed by a quarter in one of our tests. Real carriers in such a crystal may hop as small polarons, which are left out.", "The remaining notes are on the crystal's structure and ground state.", "In our tests on oxides, the gap in r²SCAN with a U missed measured ones by 0.5 eV on average, and was about as often too wide as too narrow.", "r²SCAN+U can choose the wrong magnetic order, or give one to a crystal that really has none."], "caution": "Some of these results are doubtful; see the notes after them.", "values": {"electron_mass_mₑ": 37, "electron_masses_by_direction_mₑ": {"at 4° from a": 16, "at 10° from the normal to the ab plane": "over 50", "at 10° from b": "over 50"}, "electron_density_of_states_mass_mₑ": 16, "effective_density_of_conduction_states_at_300_K_per_cm3": 1.6e+21, "distance_to_the_next_conduction_band_of_its_spin_eV": 0.14, "hole_mass_mₑ": 28, "hole_masses_by_direction_mₑ": {"at 2° from [111]": 10, "at 19° from b": "over 50", "at 20° from [10−1]": "over 50"}, "hole_density_of_states_mass_mₑ": 16, "effective_density_of_valence_states_at_300_K_per_cm3": 1.6e+21, "distance_to_the_next_valence_band_of_its_spin_eV": 0.19}, "structure": {"cell": {"a": 5.155, "b": 5.377, "c": 7.276, "alpha": 110.49, "beta": 108.04, "gamma": 92.38}, "sites": [["Mg", "1a", 0, 0, 0], ["V", "1c", 0, 0.5, 0], ["V", "1f", 0.5, 0, 0.5], ["H", "2i", 0.0149, 0.1274, 0.6898], ["P", "2i", 0.3867, 0.601, 0.746], ["O", "2i", 0.1251, 0.8656, 0.2447], ["O", "2i", 0.2005, 0.6903, 0.8811], ["O", "2i", 0.3076, 0.3164, 0.1033], ["O", "2i", 0.3176, 0.2943, 0.6368], ["O", "2i", 0.3407, 0.7522, 0.6007]], "relaxed_in": "r²SCAN+U (U = 1 eV on V)", "starting_structure": "a calculated one from the Materials Project"}, "ground_state": {"method": "r²SCAN+U", "program": "dft", "energy_above_hull_meV_per_atom": 0, "magnetic_order": "antiferromagnetic", "kind_of_order_is_decided_in_this_method": false}, "notes_on_the_results": {"notes": ["Electrons: 16.1 mₑ at 4° from a, 92 at 10° from the normal to the ab plane and 130 at 10° from b, with a harmonic mean of 37.1. Their density-of-states mass, with all bands and valleys, is 16.0 mₑ. At the edge's own wavevector, the next band of its spin lies 0.21 eV higher. Among the states within 0.1 eV of the edge, that vertical distance falls to about 0.14 eV.", "Holes: 10.4 mₑ at 2° from [111], 100 at 19° from b and 410 at 20° from [10−1], with a harmonic mean of 27.7. Their density-of-states mass, with all bands and valleys, is 15.8 mₑ. At the edge's own wavevector, the next band of its spin lies 0.25 eV lower. Among the states within 0.1 eV of the edge, that vertical distance falls to about 0.19 eV.", "The gap of these bands, 1.60 eV, is well under HSE06's, 3.24, but HSE06 can overstate the gaps of such compounds, so either may be the nearer.", "The magnetic cell is twice as large as the crystal's primitive cell. That folds the bands, so the next band can be the same one, brought from another wavevector.", "The remaining notes are on the crystal's structure and ground state.", "Learned potentials relaxed some other structures of this formula and put them higher, and DFT didn't calculate them, so one may still be lower.", "The magnetic order is undecided, since the lowest states are too close to rank with confidence.", "The gap depends on the order: in r²SCAN+U and on the same k-points, another state, with a net moment of 4.0 μB per formula unit, has a gap that is 0.21 eV narrower."], "on_the_method": {"known_error": "We have no test on magnets or on bands as narrow as its electrons' and holes', whose masses depend strongly on the functional and the U, and whose real carriers often hop as small polarons."}}, "run_times": {"this_property": ["r²SCAN+U single point with band energies, 4 runs (34 atoms, 120 k-points, spin-polarised): from 55 s (bands at 60 k-points) to 3.1 min (bands at 320 k-points) on 16 vCPUs (Intel Xeon), summing to 7.4 min.", "BoltzTraP2, band interpolation and Boltzmann transport (34 atoms, 10 bands, 105 irreducible k-points): 5 s on 4 vCPUs (AMD EPYC).", "Together these used 2.0 vCPU-hours."]}}